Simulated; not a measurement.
{"formula": "Np2Au3Al4Si2", "space_group": "Cmmm", "property": "orbital make-up of the electronic states", "method": {"name": "r²SCAN, with Löwdin's projections of the states", "program": "our DFT code", "known_error": "In our tests on 61 crystals, our DFT code and VASP agreed within 0.05 eV on a centre and 1 point on a share nine times in ten, but another choice of orbitals often changes a share by 10 to 60% of itself, and typically moves a centre by 0.1 eV, or by 0.3 for an early metal's d and 0.7 for a metal's p."}, "notes": ["Our DFT code projects the states on free atoms' orbitals, made orthogonal by Löwdin's method, and our own script averages over energy, so counts and shares are approximate.", "The remaining notes are on the crystal's structure and ground state.", "A partly filled 5f shell has several states in r²SCAN, and a calculation can end in one that is up to 0.1 eV per atom above the lowest, with another gap and another ranking of the magnetic orders. In our tests, r²SCAN's volumes for metals with moments on uranium, plutonium or americium ran from 6% too small to 15% too large.", "The ground state's moments on neptunium are the spins alone, without the orbital moments that spin–orbit coupling brings. The real moments on neptunium, and their order, may be quite different, and in many such metals they vanish.", "DFT can miss strong correlation in the 5f bands of neptunium, so the real states at the Fermi level may be quite different.", "r²SCAN can give a metal moments that are too large, or that the real one lacks, and can choose the wrong order."], "caution": "The crystal's structure or ground state is in some doubt; see the notes after the results.", "structure": {"cell": {"a": 4.237, "b": 23.865, "c": 4.234}, "sites": [["Np", "4i", 0, 0.1794, 0], ["Au", "2a", 0, 0, 0], ["Au", "4j", 0, 0.3764, 0.5], ["Al", "4i", 0, 0.4373, 0], ["Al", "4j", 0, 0.0628, 0.5], ["Si", "4j", 0, 0.2741, 0.5]], "relaxed_in": "r²SCAN", "starting_structure": "a guess, made by putting other elements into another crystal's structure, and relaxing or resizing it with learned potentials"}, "values": {"filled_shells": null, "shares_at_the_fermi_level_percent": null}, "ground_state": {"method": "r²SCAN", "program": "our DFT code", "energy_above_hull_meV_per_atom": 0, "magnetic_order": "ferromagnetic", "kind_of_order_is_decided_in_this_method": false}, "notes_on_the_results": {"notes": ["A run for this analysis departs from the ground state's: the energy differs by over 25 meV per atom. So one of the two isn't converged, or they are in different states. For that reason its figures, which follow, don't count as the crystal's values. Filled states per atom, of the shells that this analysis covers, with their centre, and in brackets their mean energies around the 10% and the 90% mark: Np 6d, 2.5 electrons at −2.74 eV (−7.89 to −0.38); Np 5f, 4.1 electrons at −0.89 eV (−1.64 to −0.42); Au 5d, 9.5 electrons at −6.02 eV (−7.15 to −4.65); Al 3p, 2.2 electrons at −3.72 eV (−7.94 to −0.65); Si 3p, 2.8 electrons at −3.40 eV (−7.31 to −0.98). Energies are from the Fermi level, and states are counted down to −12 eV, or −17 for Np 6d, Al 3p and Si 3p. A shell may have gaps between its marks, and a little weight in a distant band can pull either one far out. The d shell of Np is wide enough to take in part of its neighbours' states, so its count can be too high. In reality the 5f states of Np are much changed by spin–orbit coupling and by correlation, which are left out, so their figures are only a rough guide.", "A run for this analysis departs from the ground state's: the energy differs by over 25 meV per atom. So one of the two isn't converged, or they are in different states. For that reason its figures, which follow, don't count as the crystal's values. States at the Fermi level, per eV and per atom of each element: Np 6d 0.491, Np 5f 0.456, Au 5d 0.054, Al 3p 0.259 and Si 3p 0.155. So the states there are 25% Np 6d, 23% Np 5f, 4% Au 5d, 26% Al 3p, 8% Si 3p and 13% in other orbitals. The d shell of Np is wide enough to take in part of its neighbours' states, so its share can be too high. All the states, of both spins, per eV and atom: 0.356 at the Fermi level. Below it they average 0.476 over 0.3 eV and 0.875 over 1.5 eV, and above it 0.361 and 0.607. Within 1.5 eV of the Fermi level, and averaged over about 0.1 eV, that density is highest (1.37) at −0.65 eV, and stays above half of that from −1.58 to −0.43 eV, which reaches beyond those 1.5 eV. It is lowest (0.35) at +0.20 eV. In reality the 5f states of Np are much changed by spin–orbit coupling and by correlation, which are left out, so their figures are only a rough guide.", "The remaining notes are on the crystal's structure and ground state.", "The magnetic order is undecided, since an order that lay near or below parallel spins in rougher runs has no final run on this structure.", "Relaxing the crystal in its magnetic order failed or led to another order, so its structure is not its own minimum.", "A distortion to a lower symmetry strains the crystal by up to 0.3% and shifts atoms by up to 0.02 Å, which is averaged out in the structure that is given.", "Spin–orbit coupling takes the ground state's density of states at the Fermi level from 0.36 to 0.43 per eV per atom."]}, "run_times": {"this_property": ["Our DFT code, r²SCAN single point with density of states, 2 runs (22 atoms, 768-point k-mesh for the density of states, spin-polarised): 7.1 min (135 k-points) and 9.8 min (455 k-points) on 16 vCPUs (Intel Xeon)."]}}